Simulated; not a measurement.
{"formula": "Al2O3", "space_group": "R-3c", "property": "the electronic and static permittivities, Born charges and optical vibrations at Γ", "method": {"name": "the dielectric response, starting from the crystal as relaxed in HSEsol", "program": "our DFT code", "run_in": "HSEsol", "as_run": ["Our DFT code calculated the response to a field and the vibrations at Γ by perturbation theory in HSEsol, for the relaxed crystal."], "by_quantity": ["birefringence: HSEsol, of the electrons alone, at long wavelengths; in size", "refractive index: HSEsol, of the electrons alone, at long wavelengths"], "in_general": "Perturbation theory gives the electronic permittivity and, except in most magnets, the Born charges. Where it can't take the ground state's functional, another stands in. Harmonic vibrations give the ions' part. Against measurements, r²SCAN's electronic permittivity was typically 5% off (HSE06's 2%), at worst 31% high or 66% low, and the top frequency 3%. Across 120 crystals, r²SCAN's static permittivity was typically 4% off below 20, and 21% above. Our DFT code gives the electrons' response and force constants. A repeat uses VASP. Our own scripts take slopes where runs give only forces or Berry phases, impose symmetry and sum rules, find the modes, and apply Gonze and Lee's formulas."}, "notes": ["Our DFT code calculated the response to a field and the vibrations at Γ by perturbation theory in HSEsol, for the relaxed crystal."], "structure": {"cell": {"a": 4.729, "c": 12.906}, "sites": [["Al", "12c", 0, 0, 0.1481], ["O", "18e", 0.306, 0, 0.25]], "relaxed_in": "HSEsol", "starting_structure": "a measured one from the Crystallography Open Database"}, "values": {"electronic_permittivity": 3.05, "static_permittivity": 9.7, "refractive_index": 1.745, "birefringence": 0.008, "lowest_optical_vibration_at_Γ_in_cm⁻¹": 314, "highest_vibration_at_Γ_without_the_longitudinal_shift_in_cm⁻¹": 770, "highest_vibration_at_Γ_with_the_longitudinal_shift_in_cm⁻¹": 922}, "notes_on_the_results": {"notes": ["Electronic permittivity ε∞, with the ions held: 3.06 in the plane of a and b and 3.03 along c, with a mean of 3.05. Well below the gap and above the vibrations, the mean gives a refractive index of 1.745, and the birefringence is 0.008, with the lower index for a field along c.", "Born charges in e, as means over directions: Al +2.97, O −1.98 (principal values −2.24, −2.09 and −1.62).", "Static permittivity, with the ions free and the cell held: 9.08 in the plane of a and b and 11.0 along c, with a mean of 9.71. Of the 6.66 that the ions add to the mean, 2.05 comes from the vibration at 583 cm⁻¹ (kinetic energy 73% O and 27% Al), 2.04 from that at 406 cm⁻¹ (66% O and 34% Al) and 1.69 from that at 446 cm⁻¹ (62% O and 38% Al). The lowest vibration that adds 0.1 or more is at 394 cm⁻¹ (75% Al and 25% O), and adds 0.15. The polar vibrations' mean frequency, weighted by what each adds and taken over inverse squares, is 472 cm⁻¹.", "Optical vibrations at Γ, without the longitudinal shift, run from 314 to 770 cm⁻¹, and number 27. The lowest one's kinetic energy is 97% Al, and the highest one's 99% O. With the field that a long polar wave brings, the highest frequency in any direction is 922 cm⁻¹, and that vibration's kinetic energy is 54% O and 46% Al."]}, "run_times": {"this_calculation": ["Our DFT code, HSEsol DFPT Γ-point phonons with their ground state (10 atoms, 5×5×5 k-mesh): 3.5 min on 16 vCPUs (Intel Xeon).", "Our DFT code, HSEsol single point (10 atoms, 3×3×3 k-mesh): 4 s on 16 vCPUs (Intel Xeon).", "Our DFT code, HSEsol DFPT permittivity and Born charges with their ground state (10 atoms, 3×3×3 k-mesh, 4×4×4 k-mesh for the field's response in a reduced basis, 3×3×3 k-mesh for the exact exchange in that response): 72 s on 16 vCPUs (Intel Xeon).", "Together these used 77 vCPU-minutes."]}}